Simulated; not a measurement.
{"formula": "HfZr2Pd4Sb4", "space_group": "I-42m", "property": "electric field gradients and quadrupole couplings", "method": {"name": "r²SCAN", "program": "dft", "known_error": "In our tests on 74 crystals, 83 quadrupole couplings of various elements lay typically 10% from the measured ones, and within 25% four times in five, though small ones can be far off."}, "notes": ["The gradients are for atoms at rest. Vzz is the tensor's principal value of largest size. A coupling is the size of eQVzz/h, for the isotope's tabulated quadrupole moment Q (Stone, IAEA, INDC(NDS)-0833, 2021). A site's number counts its element's sites in the structure's order.", "Spin–orbit coupling is left out, which can move the gradients at and beside Hf and Sb. In our tests it moved some heavy elements' by next to nothing, and Bi's in Bi₂Se₃ by over half."], "caution": "The crystal's structure or ground state is in some doubt; see the notes after the results.", "values": {"sites": {"Hf": {"Vzz_1e21_V_per_m2": -3.35, "asymmetry": 0.0, "isotope": "177Hf", "quadrupole_coupling_size_MHz": 273, "highest_NQR_line_MHz": 58.5}, "Zr": {"Vzz_1e21_V_per_m2": -0.88, "asymmetry": 0.0, "isotope": "91Zr", "quadrupole_coupling_size_MHz": 3.74, "highest_NQR_line_MHz": 1.12}, "Pd": {"Vzz_1e21_V_per_m2": null}, "Sb1": {"Vzz_1e21_V_per_m2": -4.42, "asymmetry": 0.54, "Vzz_axis": "along c", "isotope": "121Sb", "quadrupole_coupling_size_MHz": 58.1, "highest_NQR_line_MHz": 16.6}, "Sb2": {"Vzz_1e21_V_per_m2": -8.89, "asymmetry": 0.23, "Vzz_axis": "at right angles to c", "isotope": "121Sb", "quadrupole_coupling_size_MHz": 117, "highest_NQR_line_MHz": 34.6}}}, "structure": {"cell": {"a": 6.337, "c": 12.507}, "sites": [["Hf", "2a", 0, 0, 0], ["Zr", "4d", 0, 0.5, 0.25], ["Pd", "8i", 0.2389, 0.2389, 0.128], ["Sb", "4c", 0, 0.5, 0], ["Sb", "4e", 0, 0, 0.2605]], "relaxed_in": "r²SCAN", "starting_structure": "a calculated one from the Open Quantum Materials Database"}, "ground_state": {"method": "r²SCAN", "program": "dft", "energy_above_hull_meV_per_atom": 0, "magnetic_order": "none"}, "notes_on_the_results": {"notes": ["In 10²¹ V/m², Vzz comes out as −2.47 (asymmetry 0.71) at Pd. That isn't given as a value, since it's what is left of large parts that cancel, on which our codes have disagreed.", "By Löwdin's projections, Sb1's p orbital along the axis of Vzz holds 1.27 electrons, and the two across it 1.25 each on average; Sb2's p orbital along the axis of Vzz holds 1.30 electrons, and the two across it 1.21 each on average. These counts move charge from anions to cations, so they compare only between sites with like neighbours, and to about 0.03 electron. In our tests an imbalance of under 0.2 electron followed the gradient poorly.", "The remaining notes are on the crystal's structure and ground state.", "Without spin–orbit coupling, a narrow gap in r²SCAN of a compound of Sb, Te, Hg or Tl can be too wide as well as too narrow."]}, "run_times": {"this_property": ["r²SCAN single point with electric field gradients (11 atoms, 147 k-points): 15 s on 4 vCPUs (AMD EPYC).", "r²SCAN single point (11 atoms, 147 k-points): 27 s on 4 vCPUs (AMD EPYC).", "Together these used 2.8 vCPU-minutes."]}}